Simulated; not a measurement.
{"film": "Ru", "face": "Ru(10-11)", "precursor": "Ru(acac)2(CO)2", "co_reactants": ["O2", "H2"], "abbreviations": {"Hacac": "acetylacetone (enol), C5H8O2", "acac": "acetylacetonate, C5H7O2"}, "about": "A calculated cycle of thermal atomic layer deposition (ALD), in growth on one face of the film itself, so it says nothing of nucleation on another material. Its values are calculated, and use a measurement only where they say so. The precursor and the process may never have been tried, and volatility wasn't calculated. * marks an adsorbed species, (g) a gas and (s) a solid. Formulas show which atoms are joined, and no multiple bonds.", "caveat": "In rev-vdW-DF2's tests of this slab with Cl, CO and an adatom, a finer k-mesh than the energies' moved an energy of adsorption by up to 0.02 eV (1.0%), a wider cell (where the site was the same) by 0.008 eV (0.4%), and more held layers by 0.09 eV (4.8%), where the percentages are of those energies' mean size.", "series": ["Thermal ALD on Ru(10-11) with O2 and then H2, in which the metal's precursor changes", "Thermal ALD on Ru(10-11) from Ru(acac)2(CO)2, in which the co-reactant changes", "Thermal ALD from Ru(acac)2(CO)2 and O2 and then H2, in which the film or its face changes"], "conditions": "Ru(acac)2(CO)2 at 10 Pa for 2 s, then O2 at 100 Pa for 10 s, then H2 at 100 Pa for 10 s, each followed by 5 s in vacuum.", "method": {"slab": "The slab was cut from the crystal at rev-vdW-DF2's lattice (a = 2.711, c = 4.276 Å), and is 6.5 Å thick, with its lowest 50% of atoms held. In rev-vdW-DF2 its surface energy is 10% above that of the lowest face that was tried, (0001).", "dft": "Plane-wave PAW DFT in our DFT code. Each adsorbed fragment and each step was calculated alone on a slab about 11 to 14 Å wide. Learned potentials proposed poses and paths, and rev-vdW-DF2 gave the structures and the adsorbates' harmonic vibrations. r²SCAN+rVV10, optB88-vdW and RPBE are single points on those. optB88-vdW is close kin to rev-vdW-DF2, so their agreement shows little. RPBE has no dispersion, and can leave a molecule unbound on those structures, which acts as a false barrier to its landing, so its kinetics means little for bulky precursors.", "network": "The steps were listed by rule: the loss of each ligand, the scissions of small fragments, chosen transfers of H and of ligands, and the ways to volatile products. A step outside that list may be faster. A metal complex or silane that any of our cycles doses is taken only in the pose in which it lands, even where a step makes it on the face. Some have a form that is lower by 0.2 to about 2 eV, so such a step can be far too slow. A larger ligand breaks down only by the one or two routes that a rough search with the learned potential PET-MAD found easiest, and takes H in one order. That choice matters: for one Ru precursor, adding other cycles' carbon fragments cut the growth 7 to 600 times, and the precursor's own deposition thousands of times.", "rates": "Harmonic transition-state theory, on the adsorbates' own modes less a saddle's lowest, with those under 50 cm⁻¹ raised to that, and ideal gases with their full entropy. There's no tunnelling, and equivalent paths count once. Diffusion and a molecule's landing in its adsorbed state are assumed to have no barrier. An atom joins or leaves a solid, with no barrier, as a bare adatom. On a flat face a lone one usually lies well above the solid, so the last ligand may leave more easily at a real step or island. A metal atom can also do so with one of the face's O, as at a kink, and in a further run with one halogen. Either can give etching, which may or may not be real. Where DFT's layers of a compound film's own elements, or of Al or Zn, gather into islands, atoms also pass straight between those and the solids, which can speed etching as well as growth, though a step's values are a lone adatom's. Other atoms first have to leave theirs.", "simulation": "Our own mean-field rate equations, with 15 sites a nm² and nothing fitted to measurements, ran from the clean face for up to 100 cycles. Residues can go on building up for thousands, so even a growth that isn't marked as still changing may later fall, or stop. By-products never return, one with a metal, Si or B but no C or H leaves no faster than its vapour pressure in that functional allows (where it isn't also a reactant, and the calculated solids and 100 Pa of O2 can make it up; RPBE's is often many powers of ten above the others', and can give false etching), and the face keeps its structure. In a cycle, residues stay on top and block the face, and a solid that their chemical potentials favour is only noted. The precursor was also run by itself, on the steps that all its cycles on this face share, and once more with its metal's carbides, nitrides, oxides and phosphides free to grow and one atomic layer of the film within reach. Any carbon of its own can also become graphite, with no barrier, in a third such run, and in no other. In those three its own O, and its N except on a nitride, are crowded as its other fragments are. No other solid has a surface of its own, so the model can miss the growth of an oxide that ends a real window. The cycles ended sooner only where they repeated exactly, or were very slow to integrate. Any others are marked as still changing if their deposit varied by over 5% plus 0.005 atoms a nm² in the last 30, unless they swing. A swing's mean can depend on the time steps. Bare foreign adatoms that are under 1e-20 a site name no solid, unless the face also holds islands of them, or bare carbon chains.", "crowding": "A fragment's binding weakens as in DFT's layers of it, or of one with the same two or more atoms other than H, and steeply beyond the densest, which a small cell can make too sharp for a large ligand. Any other, and NH3, is raised by the layer's spreading pressure times its van der Waals footprint, and if it's volatile by at most its binding. Any attraction in DFT's layers is left out, unless single atoms gather into islands. A gas with a calculated vapour pressure counts as volatile above 1e-4 Pa, a sharp switch that can itself start or stop the growth. Only this cycle's own layers lend their curves, so another cycle on this face may crowd the same fragment differently. A molecule that may lie on top of the layer takes almost no room, so one that evaporates slowly can pile up past a layer. A metal complex's saddle is raised as its reactants are, and any other by the mean of its two sides. There are no hydrogen bonds between unlike species, so NH3 and H2O are hindered too much. In 5678 of our rev-vdW-DF2 calculations of a fragment or a saddle in a layer of another, made after this rule was chosen, the mean rise was 0.52 eV, and 0.80 eV by this rule, whose mean error was 0.50 eV (77% of the rises' mean size). 40% of those layers were of O, CO, Cl or F, and 75% on pure metals. A full layer can jam, since a step's products need their whole size in it, which can give a false lack of growth. Growth can be very sensitive to those sizes: making one residue 7% smaller cut one cycle's a hundredfold, and giving fragments that differ only in H their own sizes, in place of one, moved some onsets by over 200 K, in several functionals alike. The model also assumes that H crowds only H, that bare metal atoms crowd only each other, that a co-reactant's own O, N, halogen, Si, B, Al or Zn species crowd only each other (but for O beside a halide or oxide precursor), and that all the rest crowd each other. In DFT's layers those groups do crowd each other. The assumption stands in for a real layer's defects and for reactions on top of it, so the groups' amounts can add up to more than a real face holds. One further run has a single group. Where a layer was calculated in two cells, and its lone fragment binds more strongly in the wider one than in the narrower, that gain is left out, as is any smaller repulsion. Here an adsorbed metal atom with two or more O and nothing else is crowded as those O are, since by its footprint it would take the place of a layer of O. DFT's few cells of such oxides among O crowd them less than that, so their escape may be underestimated."}, "checks_against_measurements": ["This model missed our pass mark against published processes (70% of each outcome right, and temperatures within 50 K, better than guessing their median and 75% in order). So did an earlier version, whose cases guided its changes. It ran at its own doses, on flat faces, and is fitted to no case, but wasn't built blind to any. Growth counted, self-limited or not, at any temperature that the paper tried, unless one foreign solid stayed favoured. The figures are rev-vdW-DF2's. Its new cases are too few for a pass. Of 6 processes that grew the metal, it grew it in 3, but all of those are just old cases with one more dose. In 6 that grew an oxide or a nitride, it grew no metal, but nothing else either. For 7 precursors, its temperatures of decomposition were a mean 219 K from the published ones (42% of the absolute temperature; +162 K with its sign), or 120 K (23%; +40 K) if their carbon can become graphite, against 85 K for guessing their median. Many of the published ones are only upper bounds, and one is disputed. On the old cases, which are no test of the changes, it grew the metal in 19 of the 24 that did (RPBE in 4, and rev-vdW-DF2 in 2 if every adsorbate crowds every other), and wrongly in 3 of the 11 that didn't. It was off by 78 K (16%; +58 K) in 18 lowest reported temperatures of growth, against 47 K for guessing, and by 267 K (50%; +255 K) in 8 of decomposition, or 126 K (24%; +37 K) with graphite, against 86 K. Temperatures outside 50 to 650 °C count as those ends, and without graphite 9 of the 15 precursors didn't decompose below 650 °C. Most of the processes that grew the metal burn the ligands of Ru, Rh or Ir, and none confirms the model's growth from a chloride, or of a silicide or an aluminide.", "The model also missed our pass mark on published processes for Co, Cu, Ni, Pt, W and four nitrides, with no silicide or aluminide among them. They were listed beforehand, but the model was then changed after runs on closely related cycles, and a few weren't calculated. In rev-vdW-DF2 it grew the metal in 13 of 15 that did (7 if every adsorbate crowds every other, and 4 in RPBE), though two of those were only a Cu precursor's own decomposition. The count stayed at 13 until more of nitrogen's steps were added, which made it 14, but that came after these results had been seen, so the gain is no test. It grew the metal in just 2 of 12 more that had been set aside as poorer tests. It grew a conducting nitride in 2 of 10 that did, and only from 450 °C. Of 28 that gave an oxide, another nitride or nothing, it wrongly grew the conductor in 11 (4 with that crowding), and nothing in 14. With O₂ or O₃ as the only co-reactant, all 12 processes of Co, Cu, Ni and W really gave oxides, but it gave the metal in 7. It was off by a mean 122 K (23% of the absolute temperature; +89 K with its sign) in 11 lowest reported temperatures of growth, most of all on the nitrides, against 79 K for guessing their median. In 11 temperatures of decomposition, many only bounds and none on Cu or Ni, it was off by 264 K (51%; +264 K), or 135 K (26%; +84 K) with graphite, against 66 K. Those figures count as 650 °C the 2 that didn't grow below that, and the 7 that didn't decompose (1 with graphite).", "Against the tabulated enthalpies of 26 whole reactions of 12 precursors (halides, carbonyls and RuO₄), for each molecule of precursor, the mean absolute error was 1.57 eV (47% of the mean size) in rev-vdW-DF2, 1.59 (47%) in r²SCAN+rVV10, 1.94 (57%) in optB88-vdW and 1.76 (52%) in RPBE. Every one was too far uphill in every method, so the methods' spread doesn't show this error. VASP repeated three of them in all but RPBE, and was a further 0.05 to 0.36 eV uphill (2% to 13% of the error). In rev-vdW-DF2, 93 differences between them of over 0.3 eV (5.1 on average) were 15% off, and 95% had the right sign. So rev-vdW-DF2 missed our pass mark (0.5 eV and 15%). For 3 that burn two precursors' ligands, the mean absolute error was 5.53 eV (8.9% of the mean size) in rev-vdW-DF2, 4.46 (7.1%) in r²SCAN+rVV10, 5.67 (9.1%) in optB88-vdW and 4.88 (7.8%) in RPBE. So rev-vdW-DF2 missed our pass mark (the same).", "Against 15 barriers of small molecules on Ru, Rh, Ir and NiAl, derived from measurements (three are those of functionals that match molecular beams, one of them RPBE), the mean absolute error was 0.41 eV (46% of the mean size) in rev-vdW-DF2, 0.50 (55%) in r²SCAN+rVV10, 0.35 (39%) in optB88-vdW and 0.16 (18%) in RPBE. On average rev-vdW-DF2 put the 7 from the gas 0.56 eV (77%) too low, the 5 splittings on the surface 0.29 eV (31%) too low and the 3 recombinations 0.28 eV (22%) too high. In rev-vdW-DF2, 29 differences between them of over 0.2 eV (0.87 on average) were 58% off, and 86% had the right sign. So rev-vdW-DF2 missed our pass mark (0.2 eV and 25%, with differences under 50% off and 85% right in sign). RPBE met it. Trends between faces are barely tested. No measured case had a halogen, a precursor or a large ligand, or was on Mo or a silicide.", "Against 9 binding energies of H, O and small molecules on Ru, Rh and Ir, derived from measurements, the mean absolute error was 0.33 eV (29% of the mean size) in rev-vdW-DF2, 0.49 (43%) in r²SCAN+rVV10, 0.33 (29%) in optB88-vdW and 0.29 (25%) in RPBE. In rev-vdW-DF2, all of them were too strong. RPBE's error is mostly that of NH₃ and two alkanes, which it binds too weakly or not at all. In rev-vdW-DF2, 7 differences between them of over 0.2 eV (0.61 on average) were 25% off, and 100% had the right sign. So rev-vdW-DF2 missed our pass mark (0.2 eV and 25%, with differences under 50% off and 85% right in sign). Trends between faces are barely tested. No measured case had a halogen, a precursor or a large ligand, or was on Mo or a compound."], "this_network": {"fragments": 89, "steps": {"with a saddle": 152, "with no saddle on their lowest proposed path": 3, "with an estimated top": 6}, "layers": 11}, "how_steps_are_given": "Each functional's list is the reaction energy and the barrier (electronic, in eV), and log10 of the rate constant per second at 200, 300 and 400 °C. All are for the bare face, and count from reactants that lie apart, so crowding changes them. A rate is the constant times each reactant's coverage, and a landing's is for one site at its dose's pressure. The bonds and the prefactor are rev-vdW-DF2's, and the prefactor goes with the electronic barrier at 300 °C. The lists of fastest steps rank only scissions, chosen transfers and desorption, and not additions or most other reverse steps, which may be faster.", "cycle": {"simulation": "rev-vdW-DF2's at 225 °C", "outcome": "self-limited growth", "its last cycle's balance for each Ru atom, to two figures, without traces but with side reactions, which an endless supply of gas can make huge": "Ru(acac)2(CO)2(g) + 12 O2(g) → Ru(s) + 11 CO2(g) + 1.3 CO(g) + 0.64 H2(g) + 6.4 H2O(g)", "route": "One closed route along that cycle's net flows, for one unit of Ru. Others run beside it, so its net reaction needn't be the balance. On balance this route takes up no H2.", "net": {"reaction": "Ru(acac)2(CO)2(g) + 25/2 O2(g) → Ru(s) + 12 CO2(g) + 7 H2O(g)", "electronic energy, and free energy at 200, 300 and 400 °C with each gas at 1 bar, in eV": {"rev-vdW-DF2": [-51.24, -54.41, -55.1, -55.79], "r²SCAN+rVV10": [-50.41, -53.57, -54.26, -54.95], "optB88-vdW": [-50.94, -54.11, -54.8, -55.49], "RPBE": [-51.25, -54.42, -55.11, -55.8]}, "agreement": "The functionals agree on the sign at 300 °C, where they differ by up to 0.85 eV, or 2% of its mean size.", "by_other_methods": {"about": "Enthalpy at 298 K, partly from measurement. The gases and the solid's free atoms are in each method, in Gaussians, with rev-vdW-DF2's vibrations. The atoms condense by their elements' measured enthalpies of sublimation (CRC Handbook, 2000), and a compound forms from its elements in rev-vdW-DF2. It has no spin–orbit coupling, whose lowering of a heavy atom would put deposition further downhill. No rate or simulation uses it. Against the tabulated enthalpies of 12 reductions of gaseous halides and oxides by H₂, the mean absolute error was 0.46 eV (20% of the mean size) in ωB97M-V, 0.55 (23%) in ωB97M(2) and 0.35 (15%) in CCSD(T). So ωB97M-V missed our pass mark (0.5 eV and 15%). On the 26 reactions by which the slabs' methods were checked, the mean absolute error was 0.72 eV (21% of the mean size) in ωB97M-V, 0.85 (25%) in ωB97M(2) and 0.32 (9.4%) in CCSD(T). On the 3 that burn ligands, the mean absolute error was 1.68 eV (2.7% of the mean size) in ωB97M-V, 1.68 (2.7%) in ωB97M(2) and 0.32 (2.1%) in CCSD(T) (on the 1 that gave a value). No scored case had Rh or Ir.", "enthalpy_at_25_°C_eV": {"CCSD(T)": -54.86, "ωB97M-V": -54.04, "ωB97M(2)": -53.78}}}, "doses": [{"dose": "Ru(acac)2(CO)2", "sum": "Ru(acac)2(CO)2(g) → Ru(s) + 6 CCO* + 7 H2(g)", "steps": [{"step": "Ru(acac)2(CO)2(g) → Ru(acac)2(CO)2*", "rev-vdW-DF2": [-4.57, 0.0, 3.6, 3.6, 3.6], "r²SCAN+rVV10": [-5.49, 0.0, 3.6, 3.6, 3.6], "optB88-vdW": [-4.29, 0.0, 3.6, 3.6, 3.6], "RPBE": [-0.22, 0.0, -1.7, -2.4, -2.8]}, {"step": "Ru(acac)2(CO)2* → Ru(CH3C(O)CHC(CH2)O)(acac)(CO)2* + H*", "rev-vdW-DF2": [-0.89, 0.1, 12.3, 12.3, 12.4], "r²SCAN+rVV10": [-0.92, 0.11, 12.1, 12.2, 12.3], "optB88-vdW": [-0.88, 0.13, 11.9, 12.0, 12.1], "RPBE": [-1.42, 0.16, 11.6, 11.8, 11.9], "bonds_at_the_saddle": "C–H 1.45 Å", "log10_prefactor": 13.2}, {"step": "Ru(CH3C(O)CHC(CH2)O)(acac)(CO)2* → Ru(acac)(CO)2* + CH3C(O)CHC(CH2)O*", "rev-vdW-DF2": [-0.96, 0.51, 6.6, 7.5, 8.1], "r²SCAN+rVV10": [-0.94, 0.49, 6.8, 7.6, 8.2], "optB88-vdW": [-0.89, 0.54, 6.2, 7.1, 7.8], "RPBE": [-0.71, 1.13, 0.0, 2.0, 3.4], "bonds_at_the_saddle": "Ru–O 2.64 Å", "log10_prefactor": 11.9}, {"step": "Ru(acac)(CO)2* → Ru(acac)(CO)* + CO*", "note": "Its top isn't a converged saddle, but is held where a learned potential's was.", "rev-vdW-DF2": [-0.48, 0.05, 12.3, 12.4, 12.5], "r²SCAN+rVV10": [-0.54, 0.05, 12.3, 12.4, 12.4], "optB88-vdW": [-0.27, 0.06, 12.1, 12.3, 12.3], "RPBE": [-0.16, 0.03, 12.5, 12.6, 12.6], "log10_prefactor": 12.8}, {"step": "Ru(acac)(CO)* → Ru(acac)* + CO*", "rev-vdW-DF2": [0.08, 0.5, 7.9, 8.8, 9.5], "r²SCAN+rVV10": [0.18, 0.57, 7.1, 8.2, 8.9], "optB88-vdW": [0.0, 0.46, 8.3, 9.1, 9.7], "RPBE": [-0.01, 0.43, 8.6, 9.4, 10.0], "bonds_at_the_saddle": "Ru–O 2.93 Å", "log10_prefactor": 13.2}, {"step": "Ru(acac)* → Ru(CH3C(O)CHC(CH2)O)* + H*", "rev-vdW-DF2": [-0.56, 0.2, 11.9, 12.1, 12.2], "r²SCAN+rVV10": [-0.67, 0.14, 12.6, 12.7, 12.7], "optB88-vdW": [-0.4, 0.34, 10.5, 10.9, 11.2], "RPBE": [-0.41, 0.31, 10.8, 11.1, 11.4], "bonds_at_the_saddle": "C–H 1.49 Å", "log10_prefactor": 13.9}, {"step": "Ru(CH3C(O)CHC(CH2)O)* → Ru* + CH3C(O)CHC(CH2)O*", "rev-vdW-DF2": [-0.29, 0.74, 5.7, 7.0, 7.9], "r²SCAN+rVV10": [-0.27, 0.74, 5.7, 7.0, 7.9], "optB88-vdW": [-0.32, 0.74, 5.8, 7.1, 8.0], "RPBE": [-0.18, 0.8, 5.1, 6.5, 7.5], "bonds_at_the_saddle": "Ru–O 2.81 Å", "log10_prefactor": 13.5}, {"step": "CH3C(O)CHC(CH2)O* → CH2C(O)CHC(CH2)O* + H*", "times": "2", "rev-vdW-DF2": [-0.51, 0.26, 11.1, 11.4, 11.6], "r²SCAN+rVV10": [-0.65, 0.2, 11.8, 12.0, 12.1], "optB88-vdW": [-0.42, 0.36, 10.1, 10.6, 10.9], "RPBE": [-0.29, 0.44, 9.2, 9.8, 10.3], "bonds_at_the_saddle": "C–H 1.43 Å", "log10_prefactor": 13.7}, {"step": "CH2C(O)CHC(CH2)O* → CH2C(O)CHC(CH)O* + H*", "times": "2", "rev-vdW-DF2": [0.13, 0.85, 5.8, 7.1, 8.1], "r²SCAN+rVV10": [0.07, 0.87, 5.7, 7.0, 8.0], "optB88-vdW": [0.28, 0.98, 4.5, 6.0, 7.1], "RPBE": [0.34, 1.03, 3.9, 5.5, 6.7], "bonds_at_the_saddle": "C–H 1.60 Å", "log10_prefactor": 14.6}, {"step": "CH2C(O)CHC(CH)O* → CH2C(O)CHC(C)O* + H*", "times": "2", "rev-vdW-DF2": [-0.41, 0.46, 9.4, 10.2, 10.7], "r²SCAN+rVV10": [-0.53, 0.46, 9.4, 10.1, 10.6], "optB88-vdW": [-0.31, 0.49, 9.1, 9.9, 10.4], "RPBE": [-0.37, 0.21, 12.1, 12.3, 12.5], "bonds_at_the_saddle": "C–H 1.53 Å", "log10_prefactor": 14.2}, {"step": "CH2C(O)CHC(C)O* → CH2C(CH)O* + CCO*", "times": "2", "rev-vdW-DF2": [0.07, 1.1, 3.1, 5.1, 6.5], "r²SCAN+rVV10": [0.18, 1.29, 1.1, 3.4, 5.1], "optB88-vdW": [-0.02, 1.06, 3.5, 5.4, 6.8], "RPBE": [-0.39, 0.83, 6.0, 7.5, 8.6], "bonds_at_the_saddle": "C–C 2.11 Å", "log10_prefactor": 14.8}, {"step": "CH2C(CH)O* → CH2C(C)O* + H*", "times": "2", "rev-vdW-DF2": [-0.49, 0.4, 10.2, 10.8, 11.2], "r²SCAN+rVV10": [-0.64, 0.34, 10.8, 11.3, 11.6], "optB88-vdW": [-0.34, 0.51, 9.0, 9.8, 10.3], "RPBE": [-0.38, 0.38, 10.4, 11.0, 11.4], "bonds_at_the_saddle": "C–H 1.48 Å", "log10_prefactor": 14.3}, {"step": "CH2C(C)O* → CCO* + CH2*", "times": "2", "rev-vdW-DF2": [-0.26, 0.67, 7.8, 9.0, 9.8], "r²SCAN+rVV10": [-0.2, 0.8, 6.5, 7.8, 8.8], "optB88-vdW": [-0.26, 0.69, 7.6, 8.8, 9.6], "RPBE": [-0.56, 0.44, 10.3, 11.0, 11.5], "bonds_at_the_saddle": "C–C 1.96 Å", "log10_prefactor": 14.9}, {"step": "CH2* → CH* + H*", "times": "2", "rev-vdW-DF2": [-0.92, 0.11, 12.5, 12.6, 12.7], "r²SCAN+rVV10": [-1.02, 0.1, 12.6, 12.7, 12.8], "optB88-vdW": [-0.86, 0.16, 12.0, 12.2, 12.3], "RPBE": [-0.84, 0.17, 11.9, 12.1, 12.2], "bonds_at_the_saddle": "C–H 1.45 Å", "log10_prefactor": 13.6}, {"step": "CH* → C* + H*", "times": "2", "rev-vdW-DF2": [-0.12, 0.9, 5.1, 6.6, 7.6], "r²SCAN+rVV10": [-0.23, 0.88, 5.3, 6.8, 7.8], "optB88-vdW": [-0.03, 1.01, 4.0, 5.7, 6.8], "RPBE": [-0.03, 0.97, 4.4, 6.0, 7.1], "bonds_at_the_saddle": "C–H 1.47 Å", "log10_prefactor": 14.5}, {"step": "CO* + C* → CCO*", "times": "2", "rev-vdW-DF2": [0.98, 1.47, -2.6, 0.1, 2.0], "r²SCAN+rVV10": [1.14, 1.59, -3.9, -0.9, 1.2], "optB88-vdW": [0.84, 1.46, -2.5, 0.2, 2.1], "RPBE": [0.78, 1.37, -1.5, 1.0, 2.8], "bonds_at_the_saddle": "C–C 1.67 Å", "log10_prefactor": 13.0}, {"step": "2 H* → H2*, with no saddle by assumption", "times": "7", "note": "Many starts of H2* fell apart as they relaxed on the learned potential PET-MAD, so the simulation lets it split and rejoin with no saddle, beside any path that has one. DFT didn't test that.", "reaction_energy_eV": {"rev-vdW-DF2": 0.81, "r²SCAN+rVV10": 0.92, "optB88-vdW": 0.74, "RPBE": 0.74}}, {"step": "H2* → H2(g)", "times": "7", "rev-vdW-DF2": [0.53, 0.53, 9.0, 9.9, 10.5], "r²SCAN+rVV10": [0.68, 0.68, 7.4, 8.6, 9.4], "optB88-vdW": [0.47, 0.47, 9.6, 10.4, 10.9], "RPBE": [0.32, 0.32, 11.3, 11.8, 12.1], "log10_prefactor": 14.6}, {"step": "Ru* → Ru(s)", "reaction_energy_eV": {"rev-vdW-DF2": -0.82, "r²SCAN+rVV10": -0.86, "optB88-vdW": -0.75, "RPBE": -0.7}}]}, {"dose": "O2", "sum": "6 CCO* + 25/2 O2(g) → 12 CO2(g) + 7 O*", "steps": [{"step": "CCO* → CO* + C*", "times": "6", "rev-vdW-DF2": [-0.98, 0.49, 8.1, 8.9, 9.5], "r²SCAN+rVV10": [-1.14, 0.44, 8.6, 9.3, 9.8], "optB88-vdW": [-0.84, 0.61, 6.8, 7.8, 8.6], "RPBE": [-0.78, 0.59, 7.0, 8.0, 8.7], "bonds_at_the_saddle": "C–C 1.67 Å", "log10_prefactor": 13.2}, {"step": "O2(g) → O2*", "times": "25/2", "rev-vdW-DF2": [-2.42, 0.0, 5.2, 5.1, 5.1], "r²SCAN+rVV10": [-2.37, 0.0, 5.2, 5.1, 5.1], "optB88-vdW": [-2.47, 0.0, 5.2, 5.1, 5.1], "RPBE": [-1.76, 0.0, 5.2, 5.1, 5.1]}, {"step": "O2* → 2 O*, with no saddle by assumption", "times": "25/2", "note": "Many starts of O2* fell apart as they relaxed on the learned potential PET-MAD, so the simulation lets it split and rejoin with no saddle, beside any path that has one. DFT didn't test that.", "reaction_energy_eV": {"rev-vdW-DF2": -3.86, "r²SCAN+rVV10": -4.11, "optB88-vdW": -3.81, "RPBE": -3.61}}, {"step": "C* + O* → CO*", "times": "6", "rev-vdW-DF2": [0.78, 2.29, -10.9, -6.7, -3.7], "r²SCAN+rVV10": [0.95, 2.45, -12.6, -8.1, -4.9], "optB88-vdW": [0.69, 2.28, -10.8, -6.6, -3.6], "RPBE": [0.52, 2.25, -10.5, -6.4, -3.4], "bonds_at_the_saddle": "C–O 1.76 Å", "log10_prefactor": 13.4}, {"step": "CO* + O* → CO2*", "times": "12", "rev-vdW-DF2": [1.28, 1.52, -3.3, -0.5, 1.5], "r²SCAN+rVV10": [1.24, 1.58, -4.0, -1.0, 1.0], "optB88-vdW": [1.27, 1.46, -2.7, 0.1, 2.0], "RPBE": [1.4, 1.51, -3.2, -0.4, 1.6], "bonds_at_the_saddle": "C–O 1.68 Å", "log10_prefactor": 12.9}, {"step": "CO2* → CO2(g)", "times": "12", "rev-vdW-DF2": [0.86, 0.86, 7.4, 9.0, 10.1], "r²SCAN+rVV10": [1.14, 1.14, 4.4, 6.5, 8.0], "optB88-vdW": [0.79, 0.79, 8.1, 9.6, 10.6], "RPBE": [-0.15, 0.0, 13.0, 13.1, 13.1], "log10_prefactor": 16.5}]}, {"dose": "H2", "sum": "7 H2(g) + 7 O* → 7 H2O(g)", "steps": [{"step": "H2(g) → H2*", "times": "7", "rev-vdW-DF2": [-0.53, 0.0, 5.8, 5.7, 5.7], "r²SCAN+rVV10": [-0.68, 0.0, 5.8, 5.7, 5.7], "optB88-vdW": [-0.47, 0.0, 5.8, 5.7, 5.7], "RPBE": [-0.32, 0.0, 5.8, 5.7, 5.7]}, {"step": "H2* → 2 H*, with no saddle by assumption", "times": "7", "note": "Many starts of H2* fell apart as they relaxed on the learned potential PET-MAD, so the simulation lets it split and rejoin with no saddle, beside any path that has one. DFT didn't test that.", "reaction_energy_eV": {"rev-vdW-DF2": -0.81, "r²SCAN+rVV10": -0.92, "optB88-vdW": -0.74, "RPBE": -0.74}}, {"step": "H* + O* → OH*", "times": "14", "rev-vdW-DF2": [0.59, 1.33, -0.3, 2.1, 3.8], "r²SCAN+rVV10": [0.61, 1.43, -1.4, 1.2, 3.0], "optB88-vdW": [0.55, 1.32, -0.2, 2.1, 3.8], "RPBE": [0.6, 1.34, -0.4, 2.0, 3.7], "bonds_at_the_saddle": "O–H 1.35 Å", "log10_prefactor": 13.8}, {"step": "2 OH* → H2O* + O*", "times": "7", "rev-vdW-DF2": [0.23, 0.61, 6.4, 7.5, 8.3], "r²SCAN+rVV10": [0.36, 0.72, 5.2, 6.5, 7.4], "optB88-vdW": [0.21, 0.56, 6.9, 7.9, 8.6], "RPBE": [-0.07, 0.46, 8.0, 8.8, 9.4], "bonds_at_the_saddle": "O–H 1.05 Å, H–O 1.48 Å", "log10_prefactor": 12.8}, {"step": "H2O* → H2O(g)", "times": "7", "rev-vdW-DF2": [0.65, 0.65, 8.6, 9.6, 10.3], "r²SCAN+rVV10": [0.78, 0.78, 7.3, 8.5, 9.4], "optB88-vdW": [0.66, 0.66, 8.5, 9.6, 10.2], "RPBE": [0.26, 0.26, 12.8, 13.1, 13.1], "log10_prefactor": 15.4}]}]}, "competing_reactions": {"fastest_steps_of_each_reactant_and_ligand": {"Ru(acac)2(CO)2*": [{"step": "Ru(acac)2(CO)2* → Ru(CH3C(O)CHC(CH2)O)(acac)(CO)2* + H*", "values": "as above"}, {"step": "Ru(acac)2(CO)2* → Ru(acac)2(CO)* + CO*", "rev-vdW-DF2": [-0.97, 0.15, 11.3, 11.7, 12.0], "r²SCAN+rVV10": [-0.94, 0.17, 11.0, 11.5, 11.8], "optB88-vdW": [-0.93, 0.08, 12.1, 12.3, 12.5], "RPBE": [-1.01, 0.06, 12.2, 12.4, 12.6], "bonds_at_the_saddle": "Ru–C 2.79 Å", "log10_prefactor": 13.0}, {"step": "Ru(acac)2(CO)2* → Ru(acac)(CO)2* + acac*", "rev-vdW-DF2": [-1.28, 0.17, 10.9, 11.3, 11.5], "r²SCAN+rVV10": [-1.23, 0.25, 10.1, 10.6, 10.9], "optB88-vdW": [-1.22, 0.15, 11.2, 11.5, 11.7], "RPBE": [-1.61, 0.06, 12.1, 12.2, 12.3], "bonds_at_the_saddle": "Ru–O 2.54 Å", "log10_prefactor": 12.8}, {"step": "Ru(acac)2(CO)2* → Ru(acac)2(CO)2(g)", "rev-vdW-DF2": [4.57, 4.57, -27.9, -19.1, -13.0], "r²SCAN+rVV10": [5.49, 5.49, -37.8, -27.3, -19.9], "optB88-vdW": [4.29, 4.29, -25.0, -16.7, -11.0], "RPBE": [0.22, 0.22, 13.0, 13.1, 13.1], "log10_prefactor": 21.0}], "O2*": [{"step": "O2* → 2 O*", "note": "Its lowest proposed path had no saddle. Any further barrier is the height of a pose on that path over the lowest one.", "rev-vdW-DF2": [-3.86, 0.0, 13.0, 13.1, 13.1], "r²SCAN+rVV10": [-4.11, 0.0, 13.0, 13.1, 13.1], "optB88-vdW": [-3.81, 0.0, 13.0, 13.1, 13.1], "RPBE": [-3.61, 0.0, 13.0, 13.1, 13.1], "log10_prefactor": 13.1}, {"step": "O2* → O2(g)", "rev-vdW-DF2": [2.42, 2.42, -9.1, -4.7, -1.7], "r²SCAN+rVV10": [2.37, 2.37, -8.6, -4.3, -1.3], "optB88-vdW": [2.47, 2.47, -9.6, -5.1, -2.0], "RPBE": [1.76, 1.76, -2.1, 1.1, 3.3], "log10_prefactor": 16.6}], "H2*": [{"step": "H2* → 2 H*", "rev-vdW-DF2": [-0.81, 0.03, 13.0, 13.1, 13.1], "r²SCAN+rVV10": [-0.92, 0.02, 13.0, 13.1, 13.1], "optB88-vdW": [-0.74, 0.05, 12.9, 12.9, 12.9], "RPBE": [-0.74, 0.04, 13.0, 13.0, 13.0], "bonds_at_the_saddle": "H–H 1.07 Å", "log10_prefactor": 13.3}, {"step": "H2* → H2(g)", "values": "as above"}], "acac*": [{"step": "acac* → CH3C(O)CHC(CH2)O* + H*", "rev-vdW-DF2": [-0.56, 0.14, 12.3, 12.4, 12.5], "r²SCAN+rVV10": [-0.64, 0.14, 12.3, 12.4, 12.5], "optB88-vdW": [-0.55, 0.17, 11.9, 12.1, 12.3], "RPBE": [-0.52, 0.17, 12.0, 12.2, 12.3], "bonds_at_the_saddle": "C–H 1.50 Å", "log10_prefactor": 13.7}, {"step": "acac* + O* → CH3C(O)CHC(CH2)O* + OH*", "rev-vdW-DF2": [0.03, 1.13, 2.1, 4.0, 5.4], "r²SCAN+rVV10": [-0.03, 1.2, 1.4, 3.4, 4.9], "optB88-vdW": [0.0, 1.15, 1.9, 3.8, 5.2], "RPBE": [0.08, 1.19, 1.4, 3.5, 4.9], "bonds_at_the_saddle": "C–H 1.41 Å, H–O 1.35 Å", "log10_prefactor": 14.0}], "CO*": [{"step": "CO* → C* + O*", "rev-vdW-DF2": [-0.78, 1.51, -3.3, -0.5, 1.4], "r²SCAN+rVV10": [-0.95, 1.5, -3.2, -0.5, 1.4], "optB88-vdW": [-0.69, 1.59, -4.1, -1.3, 0.8], "RPBE": [-0.52, 1.73, -5.6, -2.5, -0.3], "bonds_at_the_saddle": "C–O 1.76 Å", "log10_prefactor": 12.7}, {"step": "CO* → CO(g)", "rev-vdW-DF2": [2.19, 2.19, -6.9, -2.9, -0.2], "r²SCAN+rVV10": [2.37, 2.37, -8.8, -4.5, -1.5], "optB88-vdW": [2.07, 2.07, -5.6, -1.8, 0.7], "RPBE": [1.63, 1.63, -0.9, 2.0, 4.0], "log10_prefactor": 16.3}]}, "the_precursor_alone": {"about": "One dose and purge of the precursor on the clean face at 400 °C, in rev-vdW-DF2's simulation.", "gases_given_off_less_taken_up_per_nm2": {"H2(g)": 16, "CO(g)": 15, "Ru(acac)2(CO)2(g)": -2.6, "CO2(g)": 0.17}, "left_on_each_nm2": {"CHCC*": 4.9, "C2*": 0.35, "C*": 0.14}, "one_of_its_routes": "Ru(acac)2(CO)2(g) → Ru(s) + 2 CHCC* + 6 CO(g) + 6 H2(g)", "steps": [{"step": "Ru(acac)2(CO)2(g) → Ru(acac)2(CO)2*", "values": "as above"}, {"step": "Ru(acac)2(CO)2* → Ru(CH3C(O)CHC(CH2)O)(acac)(CO)2* + H*", "values": "as above"}, {"step": "Ru(CH3C(O)CHC(CH2)O)(acac)(CO)2* → Ru(acac)(CO)2* + CH3C(O)CHC(CH2)O*", "values": "as above"}, {"step": "Ru(acac)(CO)2* → Ru(acac)(CO)* + CO*", "values": "as above"}, {"step": "Ru(acac)(CO)* → Ru(acac)* + CO*", "values": "as above"}, {"step": "Ru(acac)* → Ru(CH3C(O)CHC(CH2)O)* + H*", "values": "as above"}, {"step": "Ru(CH3C(O)CHC(CH2)O)* → Ru* + CH3C(O)CHC(CH2)O*", "values": "as above"}, {"step": "CH3C(O)CHC(CH2)O* → CH2C(O)CHC(CH2)O* + H*", "times": "2", "values": "as above"}, {"step": "CH2C(O)CHC(CH2)O* → CH2C(O)CHC(CH)O* + H*", "times": "2", "values": "as above"}, {"step": "CH2C(O)CHC(CH)O* → CH2C(O)CHC(C)O* + H*", "times": "2", "values": "as above"}, {"step": "CH2C(O)CHC(C)O* → CH2C(CH)O* + CCO*", "times": "2", "values": "as above"}, {"step": "CH2C(CH)O* → CH2C(C)O* + H*", "times": "2", "values": "as above"}, {"step": "CH2C(C)O* → CCO* + CH2*", "times": "2", "values": "as above"}, {"step": "CCO* → CO* + C*", "times": "4", "values": "as above"}, {"step": "CO* → CO(g)", "times": "6", "values": "as above"}, {"step": "CH2* → CH* + H*", "times": "2", "values": "as above"}, {"step": "CH* + C* → CHC*", "times": "2", "rev-vdW-DF2": [1.05, 1.58, -3.8, -0.8, 1.3], "r²SCAN+rVV10": [1.2, 1.72, -5.2, -2.0, 0.2], "optB88-vdW": [0.97, 1.55, -3.5, -0.6, 1.4], "RPBE": [0.96, 1.52, -3.1, -0.3, 1.7], "bonds_at_the_saddle": "C–C 1.92 Å", "log10_prefactor": 13.1}, {"step": "CHC* + C* → CHCC*", "times": "2", "rev-vdW-DF2": [0.85, 1.76, -5.8, -2.5, -0.2], "r²SCAN+rVV10": [0.99, 1.86, -6.8, -3.3, -0.9], "optB88-vdW": [0.73, 1.76, -5.8, -2.5, -0.2], "RPBE": [0.79, 1.75, -5.6, -2.3, -0.1], "bonds_at_the_saddle": "C–C 1.82 Å", "log10_prefactor": 13.0}, {"step": "2 H* → H2*, with no saddle by assumption", "times": "6", "values": "as above"}, {"step": "H2* → H2(g)", "times": "6", "values": "as above"}, {"step": "Ru* → Ru(s)", "values": "as above"}]}, "by_thermodynamics": {"about": "Each reactant's most favourable overall reaction by itself or with the film, whatever its rate, among the calculated solids and this network's gases, by rev-vdW-DF2's free energy at 300 °C.", "Ru(acac)2(CO)2": {"reaction": "Ru(acac)2(CO)2(g) → Ru(s) + 11/2 C(s) + 3 CO2(g) + 7/2 CH4(g)", "electronic energy, and free energy at 200, 300 and 400 °C with each gas at 1 bar, in eV": {"rev-vdW-DF2": [-3.04, -6.67, -7.35, -8.02], "r²SCAN+rVV10": [-2.85, -6.47, -7.16, -7.82], "optB88-vdW": [-2.87, -6.49, -7.18, -7.85], "RPBE": [-3.36, -6.99, -7.67, -8.34]}, "agreement": "The functionals agree on the sign at 300 °C, where they differ by up to 0.51 eV, or 7% of its mean size."}, "O2": {"reaction": "Ru(s) + O2(g) → RuO2(s)", "electronic energy, and free energy at 200, 300 and 400 °C with each gas at 1 bar, in eV": {"rev-vdW-DF2": [-3.52, -2.56, -2.37, -2.18], "r²SCAN+rVV10": [-3.73, -2.77, -2.58, -2.4], "optB88-vdW": [-3.79, -2.83, -2.64, -2.45], "RPBE": [-2.5, -1.54, -1.35, -1.16]}, "agreement": "The functionals agree on the sign at 300 °C, where they differ by up to 1.29 eV, or 58% of its mean size."}, "H2": "none"}, "decomposition_in_the_gas": {"method": "Single points in Gaussian bases in our DFT code, on PBE0-D3(BJ) structures, for the single steps that a search with the learned potential OrbMol-v2 found likeliest. Saddles have transition-state theory's rates, and bonds that break without one a ceiling, from rejoining at every collision. The rates are for 10 Pa of the vapour in 100 Pa of N2, and are forward ones alone, so less is lost where the products rejoin. Surfaces, chains and routes of several steps aren't counted, and can be far faster. Against 5 measured rates of silanes' and aluminium alkyls' eliminations at high pressure, the rates were off by a mean factor of 18.1 in ωB97M-V, 19.8 in PBE0-D3(BJ) and 86.0 in r²SCAN-D4. As free-energy barriers, in ωB97M-V, 8 differences between them of over 0.2 eV (0.68 on average) were 29% off, and 100% had the right sign. So ωB97M-V missed our pass mark (tenfold, with differences under 50% off and 85% right in sign). No transition metal's rate was checked, nor the slowing at low pressure. These rates aren't in the simulation.", "Ru(acac)2(CO)2": {"fastest_at_400_°C": "Ru(acac)2(CO)2 → Ru(acac)2(CO) + CO", "log10 of a ceiling on the calculated channels' forward rate per second at 200, 300 and 400 °C": {"ωB97M-V": [0.8, 3.8, 5.8], "PBE0-D3(BJ)": [-1.2, 2.2, 4.5], "r²SCAN-D4": [-3.8, 0.0, 2.6], "ωB97M(2)": [-1.1, 2.2, 4.6], "CCSD(T)": [-0.4, 2.8, 5.1]}}, "O2": {"fastest_at_400_°C": "O2 → 2 O", "log10 of a ceiling on the calculated channels' forward rate per second at 200, 300 and 400 °C": {"ωB97M-V": [-48.3, -38.7, -32.0], "PBE0-D3(BJ)": [-49.1, -39.4, -32.5], "r²SCAN-D4": [-51.4, -41.2, -34.1], "ωB97M(2)": [-47.9, -38.4, -31.7], "CCSD(T)": [-45.8, -36.6, -30.2]}}, "H2": {"fastest_at_400_°C": "H2 → 2 H", "log10 of a ceiling on the calculated channels' forward rate per second at 200, 300 and 400 °C": {"ωB97M-V": [-39.8, -31.6, -25.8], "PBE0-D3(BJ)": [-38.0, -30.1, -24.5], "r²SCAN-D4": [-39.4, -31.3, -25.6], "ωB97M(2)": [-39.8, -31.6, -25.8], "CCSD(T)": [-40.2, -31.9, -26.1]}}}}, "simulated_growth": {"about": "Simulated every 25 °C. Growth is the metal's atoms a nm² in the last cycle, and counts from 0.15. It's unlimited, as in chemical vapour deposition, if it's over 30 or if a dose of the precursor by itself still deposits over a quarter as much after 200 to 1,900 s of it, on the shared steps, which lack any traps or routes that this cycle's add. That deposit may then still be changing, by tenfold or more. What one reactant deposits otherwise is named at about that share, and etching is a net loss of the metal. Such rates assume an endless supply of gas. Self-limited growth needn't be saturated, since the cycle may clear the residues that stop a reactant by itself. A window is where growth is self-limited, the metal's share of the deposit is within 9 at.% of the film's, the precursor doesn't go on depositing with its residues, and no foreign solid is named. One is named only if it's favoured at the end of every dose (in unlimited growth, of the precursor's), among the elements and the incomplete set of compounds, nearly all binary, that were calculated. The face also has to hold over one atom a nm² of each of its foreign elements, even if only in whole ligands, so a solid may be favoured within a window too. Of several, the one that gains most for each of its atoms is named, though another may be more stable. All four functionals put every checked deposition from a halide, a carbonyl or RuO4 too far uphill, by about half of its enthalpy's mean size, so a lack of growth, or etching, may be false even where they agree.", "doubt": "As the precursor lands, a ligand already lets go of much of its hold on the metal, so its binding includes that, and its first barriers aren't those of the whole molecule. Whether a search finds such a form is partly chance, and can make similar precursors' binding differ by over 2 eV. The precursor's carbon has no sink in the model's main runs, so any that stays shuts the face, and limits the growth by assumption. A lack of deposition by the precursor alone, or a window's upper end, is therefore no sign that it's stable. In the other limit, if its carbon can also become graphite with no barrier, which may be too easy, the precursor alone first goes on depositing at 150 °C in rev-vdW-DF2. Only bare C atoms and chains become graphite, so any other fragments can jam the face, and delay that by over 100 K. RuO3 leaves as fast as its vapour pressure in the model allows at 625 to 650 °C in r²SCAN+rVV10. That rate is an upper bound, and the pressure can be several powers of ten off, so any etching, onset or end of growth there is unsure. Up to 400 °C the film is etched as RuO4 in only some functionals (325 to 400 °C in RPBE), so that may be their error. Near or below the simulated amounts of O*, DFT's layers rebuild the face or react, so their saturation is unsure, and a real face may go on reacting.", "rev-vdW-DF2": {"outcomes": {"50 to 600 °C": "self-limited growth", "625 to 650 °C": "etching"}, "°C": [100, 150, 200, 250, 300, 350, 400], "Ru in a cycle": [1.3, 1.6, 1.6, 1.9, 2.4, 2.6, 2.8], "Ru from the precursor alone, with no sink for its carbon": [0, 0, 0.011, 0, 0, 0, 0], "Ru from the precursor alone, if its residues can form solids, and its carbon graphite, with no barrier": [0.0051, 1.1, 3.8, 66, 1000, 5700, 28000], "C left in broken ligands by its first dose": [14, 19, 19, 17, 16, 16, 16]}, "r²SCAN+rVV10": {"outcomes": {"50 °C": "no growth of Ru, with solid C favoured", "75 to 650 °C": "self-limited growth"}, "°C": [100, 150, 200, 250, 300, 350, 400], "Ru in a cycle": [1.2, 1.5, 1.7, 1.7, 2.1, 2.2, 2.5], "Ru from the precursor alone, with no sink for its carbon": [0, 0, 0, 0, 0, 0, 0], "Ru from the precursor alone, if its residues can form solids, and its carbon graphite, with no barrier": [0, 0.086, 2.6, 11, 190, 2000, 11000], "C left in broken ligands by its first dose": [13, 19, 19, 18, 15, 16, 16], "at_50_°C_where_the_cycles_give_no_growth": {"left_on_each_nm2": {"H*": 13, "O*": 8.8, "CH3C(O)2CHC(C)O*": 2.9, "CCO*": 0.21}, "most_limiting_step": "The face is still slowly filling with C, of which the doses remove less than they bring."}}, "optB88-vdW": {"outcomes": {"50 to 600 °C": "self-limited growth", "625 to 650 °C": "etching"}, "°C": [100, 150, 200, 250, 300, 350, 400], "Ru in a cycle": [1.2, 1.6, 1.7, 1.9, 2.4, 2.5, 2.9], "Ru from the precursor alone, with no sink for its carbon": [0, 0, 0.011, 0, 0, 0, 0], "Ru from the precursor alone, if its residues can form solids, and its carbon graphite, with no barrier": [0.0068, 1.5, 2.7, 20, 570, 2400, 12000], "C left in broken ligands by its first dose": [13, 18, 19, 16, 16, 16, 16]}, "RPBE": {"outcomes": {"50 to 275 °C": "no growth of Ru", "300 to 650 °C": "etching"}, "°C": [100, 150, 200, 250, 300, 350, 400], "Ru in a cycle": [0.023, 0.11, 0.094, 0.057, -0.19, -0.31, -0.6], "Ru from the precursor alone, with no sink for its carbon": [0, 0, 0, 0, 0, 0, 0], "Ru from the precursor alone, if its residues can form solids, and its carbon graphite, with no barrier": [0, 0, 0, 0, 0, 0, 0], "C left in broken ligands by its first dose": [0.86, 0.71, 0.56, 0.35, 0.21, 0.14, 0.094], "at_275_°C_where_the_cycles_give_no_growth": {"left_on_each_nm2": {"O*": 4.3}}}, "rev-vdW-DF2, if every adsorbate crowds every other": {"50 to 275 °C": "no growth of Ru, with solid C favoured", "300 to 350 °C": "self-limited growth, with solid C favoured", "375 to 600 °C": "self-limited growth", "625 to 650 °C": "etching"}}, "one_simulated_cycle": {"about": "Cycle 3 of rev-vdW-DF2's simulation at 225 °C, on each nm². Only the largest amounts are given.", "doses": [{"dose": "Ru(acac)2(CO)2", "gases_given_off_less_taken_up": {"H2(g)": 11, "CO(g)": 2.2, "Ru(acac)2(CO)2(g)": -1.7}, "left_after_its_purge": {"CCO*": 7.2, "O*": 4.6, "CHCC*": 1.1, "C*": 0.28}}, {"dose": "O2", "gases_given_off_less_taken_up": {"O2(g)": -19, "CO2(g)": 18, "H2O(g)": 0.54}, "left_after_its_purge": {"O*": 14}}, {"dose": "H2", "gases_given_off_less_taken_up": {"H2(g)": -10, "H2O(g)": 10}, "left_after_its_purge": {"O*": 4.0}}]}, "simulated_window_up_to_400_°C": {"rev-vdW-DF2": "50 to 400 °C", "r²SCAN+rVV10": "75 to 400 °C", "optB88-vdW": "50 to 400 °C", "RPBE": "none", "agreement": "The functionals disagree on whether there is one.", "rev-vdW-DF2, if every adsorbate crowds every other": "375 to 400 °C", "what the precursor's own deposition leaves of each window if its carbon can also become graphite with no barrier": {"rev-vdW-DF2": "50 to 125 °C", "r²SCAN+rVV10": "75 to 150 °C", "optB88-vdW": "50 to 125 °C"}, "caveat": "Within rev-vdW-DF2's window, a long dose of the precursor by itself favours solid C. It might go on decomposing on that solid, which the model can't show, so a real window may end far lower.", "solids_within_a_cycle": "At 225 °C rev-vdW-DF2 favours solid C after Ru(acac)2(CO)2, by 0.67 eV an atom; and RuO2 after O2, by 0.74 eV an atom. The model keeps such atoms on top, for another dose to remove, so a real film may be less pure, or that solid."}}